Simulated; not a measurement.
{"formula": "Pd5IrSe12", "space_group": "C2/m", "property": "Bader charges", "method": {"name": "r²SCAN+rVV10, with Bader's analysis of the density", "program": "our DFT code", "known_error": "In our tests on over 100 crystals, our DFT code's and VASP's mean charges of an element differed by 0.01 e in the median, and by about 0.3 e at most, in perchlorates, where our DFT code's match a calculation with all the electrons."}, "notes": ["A Bader charge is not an oxidation state: in a salt it's usually smaller, and in an alloy it also counts how the atoms share the space.", "Our own script averages the atoms' charges, and gives any maximum of the density on a bond between two like atoms of a non-metal or metalloid to those atoms.", "Electrons between the atoms, as in an electride, count as an atom's unless the density has a maximum there.", "The values leave out spin–orbit coupling."], "structure": {"cell": {"a": 6.427, "b": 11.137, "c": 10.711, "beta": 101.55}, "sites": [["Pd", "2a", 0, 0, 0], ["Pd", "4g", 0, 0.3334, 0], ["Pd", "4h", 0, 0.1667, 0.5], ["Ir", "2d", 0, 0.5, 0.5], ["Se", "4i", 0.1289, 0, 0.3771], ["Se", "4i", 0.2924, 0, 0.875], ["Se", "8j", 0.1239, 0.335, 0.377], ["Se", "8j", 0.2086, 0.1663, 0.125]], "relaxed_in": "r²SCAN+rVV10", "starting_structure": "a calculated one from the Alexandria database"}, "values": {"mean_charges_e": {"Pd": 0.29, "Ir": 0.26, "Se": -0.14}, "mean_basin_volumes_Å3": {"Pd": 15.5, "Ir": 17.4, "Se": 23.4}}, "ground_state": {"method": "r²SCAN+rVV10", "program": "our DFT code", "energy_above_hull_meV_per_atom": 23, "magnetic_order": "none"}, "run_times": {"this_property": ["Our DFT code, r²SCAN+rVV10 single point with Bader charges (18 atoms, 288 k-points): 1.8 min on 16 vCPUs (Intel Xeon)."]}}